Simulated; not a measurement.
{"formula": "YSbO4", "space_group": "C2/c", "property": "spin–orbit splittings at the band edges", "method": {"name": "r²SCAN with spin–orbit coupling", "program": "dft", "known_error": "In our tests on 11 semiconductors with no atom heavier than tellurium, r²SCAN's split-off energies were typically 5% under the measured ones (in Carrier and Wei, arXiv:cond-mat/0403409), while its gaps are usually too narrow, and its spin splittings have had only one test against measurement (Sakano et al., arXiv:1205.3005)."}, "notes": ["The bands, and so the gap, were made self-consistent with spin–orbit coupling, with no atom moved.", "The crystal has an inversion, which with time reversal keeps every level twofold, so no band's spins are split.", "Coordinates of k are in the reciprocal axes of the conventional cell.", "The remaining notes are on the crystal's structure and ground state.", "The gap in r²SCAN is typically 20 to 30% too narrow, by our tests."], "caution": "The crystal's structure or ground state is in some doubt; see the notes after the results.", "structure": {"cell": {"a": 6.941, "b": 10.93, "c": 5.039, "beta": 128.88}, "sites": [["Y", "4e", 0, 0.1414, 0.25], ["Sb", "4e", 0, 0.593, 0.25], ["O", "8f", 0.1591, 0.2901, 0.6628], ["O", "8f", 0.2316, 0.4682, 0.2291]], "relaxed_in": "r²SCAN", "starting_structure": "a calculated one from the Open Quantum Materials Database"}, "values": {"r²SCAN_gap_without_the_coupling_eV": 3.06, "r²SCAN_gap_with_the_coupling_eV": 3.06, "valence_top_at": "zone-boundary point k = (0, 1, 0)", "conduction_bottom_at": "Γ", "valence_spin_splitting_meV": 0, "valence_spin_splitting_coefficient_α_eV_Å": 0, "conduction_spin_splitting_meV": 0, "conduction_spin_splitting_coefficient_α_eV_Å": 0}, "ground_state": {"method": "r²SCAN", "program": "dft", "energy_above_hull_meV_per_atom": 41, "magnetic_order": "none"}, "notes_on_the_results": {"notes": ["Without the coupling, neither edge is a threefold level that lies clear of the other bands, so no split-off energy is given.", "The remaining notes are on the crystal's structure and ground state.", "The crystal lies 41 meV per atom above another structure of this formula, one from the Materials Project in space group P-1."]}, "run_times": {"this_property": ["r²SCAN+SOC single point with band energies (12 atoms, 75 k-points, with a search for the band edges over many further k-points): 13 s on 16 vCPUs (AMD EPYC)."]}}